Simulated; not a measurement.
{"formula": "Ti4Nb3Al9", "space_group": "P4/mmm", "property": "orbital make-up of the electronic states", "method": {"name": "r²SCAN, with Löwdin's projections of the states", "program": "our DFT code", "known_error": "In our tests on 61 crystals, our DFT code and VASP agreed within 0.05 eV on a centre and 1 point on a share nine times in ten, but another choice of orbitals often changes a share by 10 to 60% of itself, and typically moves a centre by 0.1 eV, or by 0.3 for an early metal's d and 0.7 for a metal's p."}, "notes": ["Our DFT code projects the states on free atoms' orbitals, made orthogonal by Löwdin's method, and our own script averages over energy, so counts and shares are approximate.", "A shell's centre is the mean energy of the middle 80% of its filled states, over all its element's atoms, and its marks are the means around their 10% and 90% points. Its count includes its share of the bonds, so a formally empty shell has one too.", "Energies are from the Fermi level, and states are counted down to −17 eV. A shell may have gaps between its marks, so its centre is a mean and needn't be a level. Weight in a distant band can pull a mark far out, and the centre too.", "Densities of states are of both spins, and are converged to about 5%, except beside narrow peaks and in dips. Those at the Fermi level are averaged over about 0.1 eV, so beside a steep edge they take in its tail.", "The rest of the states lies in shells that aren't named, such as most elements' outer s, or in no orbital, as between the atoms. Most metals' empty p shells aren't projected on, so their neighbours' counts and shares take in part of that weight."], "structure": {"cell": {"a": 5.623, "c": 8.19}, "sites": [["Ti", "1a", 0, 0, 0], ["Ti", "1c", 0.5, 0.5, 0], ["Ti", "2e", 0, 0.5, 0.5], ["Nb", "1b", 0, 0, 0.5], ["Nb", "2f", 0, 0.5, 0], ["Al", "1d", 0.5, 0.5, 0.5], ["Al", "8r", 0.2499, 0.2499, 0.2505]], "relaxed_in": "r²SCAN", "starting_structure": "a calculated one from the Materials Project"}, "values": {"filled_shells": {"Ti 3d": {"electrons_per_atom": 3.0, "centre_eV": -1.63, "lower_mark_eV": -4.3, "upper_mark_eV": -0.2}, "Nb 4d": {"electrons_per_atom": 4.5, "centre_eV": -2.07, "lower_mark_eV": -4.8, "upper_mark_eV": -0.6}, "Al 3p": {"electrons_per_atom": 2.2, "centre_eV": -3.41, "lower_mark_eV": -7.2, "upper_mark_eV": -1.0}}, "states_at_the_fermi_level_per_eV_per_atom": 0.6, "mean_states_per_eV_per_atom_in_ranges_from_the_fermi_level": {"−1.5 to 0 eV": 0.68, "−0.3 to 0 eV": 0.62, "0 to 0.3 eV": 0.53, "0 to 1.5 eV": 0.65}, "shares_at_the_fermi_level_percent": {"Ti 3d": 49, "Nb 4d": 25, "Al 3p": 16, "the rest": 10}, "states_at_the_fermi_level_per_eV_per_atom_of_its_element": {"Ti 3d": 1.17, "Nb 4d": 0.8, "Al 3p": 0.17}}, "ground_state": {"method": "r²SCAN", "program": "our DFT code", "energy_above_hull_meV_per_atom": 47, "magnetic_order": "none"}, "notes_on_the_results": {"notes": ["Within 1.5 eV of the Fermi level the density of states, per eV and atom and averaged over about 0.1 eV, is highest (0.89) at −1.30 eV. Within 1.5 eV of the Fermi level it is lowest (0.50) at −0.50 eV."]}, "run_times": {"this_property": ["Our DFT code, r²SCAN single point with density of states (16 atoms, 245 k-points, 1,152-point k-mesh for the density of states): 20 s on 16 vCPUs (AMD EPYC)."]}}